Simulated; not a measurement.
{"formula": "Sc3ZnO", "space_group": "Pm-3m", "property": "electron–phonon coupling and superconductivity", "method": {"name": "Harmonic phonons and their coupling to the electrons by linear response in r²SCAN, without spin–orbit coupling, and then the isotropic Eliashberg equations, with an assumed μ* of 0.13, the conventional value (arXiv:cond-mat/9604124), which we take at the phonons' root mean square energy", "program": "dft", "known_error": "In our tests on 39 superconductors it gave 0.3 to 5.5 times the measured transition temperature, and typically 1.3 times, on 20 its λ was typically 1.5 times the value inferred from experiment, and a few metals that hardly superconduct, or don't, got transitions of up to 12 K."}, "notes": ["The mesh of phonons stands for a supercell 13 Å wide. The electrons' smearing of 0.4 eV, with which the phonons were calculated, can hide a weak charge-density wave. For the sums over the Fermi surface, the phonons and their coupling were interpolated onto a much denser mesh.", "A transition temperature of zero means that none was found down to 0.1 K."], "caution": "Some of these results are doubtful; see the notes after them.", "values": {"electron_phonon_coupling_lambda": 0.2, "lambda_by_the_element_that_moves": {"Sc": 0.16, "Zn": 0.01, "O": 0.03}, "three_lowest_branches_share_of_lambda_percent": 12, "most_strongly_coupled_share_of_the_zone_that_gives_half_of_lambda_percent": 43, "superconducting_temperature_K": 0.0, "superconducting_temperature_at_other_mu_star_K": {"0.10": 0, "0.16": 0}, "superconducting_temperature_anisotropic_K": 0.0, "sommerfeld_coefficient_with_phonon_enhancement_mJ_per_K2_per_mol_of_formula_units": 6.0, "states_of_both_spins_at_fermi_level_per_eV_per_atom": 0.42, "plasma_energy_eV": 3.0, "root_mean_square_fermi_speed_1e6_m_per_s": 0.37, "coupling_weighted_logarithmic_mean_phonon_energy_meV": 27, "coupling_weighted_root_mean_square_phonon_energy_meV": 32, "lambda_times_mean_square_phonon_energy_meV2": 210, "phonon_energy_below_which_half_of_lambda_lies_meV": 27, "highest_phonon_energy_meV": 63}, "structure": {"cell": {"a": 4.346}, "sites": [["Sc", "3c", 0, 0.5, 0.5], ["Zn", "1a", 0, 0, 0], ["O", "1b", 0.5, 0.5, 0.5]], "relaxed_in": "r²SCAN", "starting_structure": "a calculated one from the Open Quantum Materials Database"}, "ground_state": {"method": "r²SCAN", "program": "dft", "energy_above_hull_meV_per_atom": 0, "magnetic_order": "none"}, "notes_on_the_results": {"notes": ["With an eighth of the points on the mesh for the Fermi surface, λ comes out within 1%. The full mesh's density of states is within 3% of the converged one. The phonons' own mesh wasn't refined. The phonons were calculated directly at none of the wavevectors that would double the primitive cell, so an instability there could be missed."]}, "run_times": {"this_property": ["r²SCAN single point, 2 runs (5 atoms): 4 s (108 k-points) and 7 s (1,024 k-points) on 4 vCPUs (Intel Xeon 6975P-C).", "r²SCAN relaxation (5 atoms, 500 k-points, 2 steps): 6 s on 4 vCPUs (Intel Xeon Platinum 8259CL).", "r²SCAN DFPT electron–phonon coupling with its ground state, Boltzmann resistivity and Eliashberg equations (5 atoms, 9×9×9 k-mesh, 3×3×3 q-mesh, 22×22×22 fine k- and q-mesh): 2.7 min on 16 vCPUs (AMD EPYC).", "Together these used 45 vCPU-minutes."]}}